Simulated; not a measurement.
{"formula": "GeS2", "space_group": "P2_1/c", "property": "point defect", "of": {"defect": "Sm on Ge's site", "site": ["Ge", "4e", 0.1734, 0.6925, 0.7761]}, "method": {"name": "r²SCAN+rVV10 supercell at one k-point, searched from several starting structures in PBEsol, corrected for its size, and set against HSE06's band edges, with the 4f electrons of Sm held in the core, as many as Sm³⁺ has", "program": "VASP 6.6.1, with our DFT code for the band edges and the permittivity, and pydefect 0.10.1 for the correction", "known_error": "This sort of defect wasn't checked systematically, but donors' levels deeper than 0.1 eV were 0.4 eV from measured ones on average, and anion vacancies' 0.6 eV; any level at which the 4f shell of Sm gains or loses an electron is missing, and so is any charge that needs one, and localised holes were up to 0.8 eV too deep; formation energies were 0.5 eV off for Schottky and Frenkel pairs, nearly all in halides, and a like calculation of neutral oxygen vacancies was 0.8 eV off."}, "notes": ["Charges from +3 to −1 were calculated, in a supercell of 96 atoms whose images lie 13.2 Å apart. There, at one mean-value k-point, away from Γ, VASP relaxed 19 defect structures with PBEsol, and then, with r²SCAN+rVV10, the best at each charge that the defect held. A relaxation stops, often at its first step in the second functional, once it is predicted to gain under 4 meV more in the first or 8 meV in the second, and that gain is counted. One that runs out of steps may have up to 50 meV left. The size correction (after Kumagai and Oba) uses a static permittivity of 4.2 to 8.0 by axis. Of three sites it is on the one that is lowest at a charge of −1, by 0.03 and 0.12 eV in PBEsol. Its other charges were started only there, and on another site its levels may differ. Of the four sites that Ge has, only three were calculated.", "The remaining notes are on the crystal's structure and ground state.", "A real form can lie above another if it is made at high pressure or temperature. DFT can also misrank two forms, as r²SCAN puts rutile above anatase, and hcp Co above bcc.", "The gap in r²SCAN+rVV10 is typically 20 to 30% too narrow, by our tests."], "caution": "Some of these results are doubtful; see the notes after them.", "structure": {"cell": {"a": 6.719, "b": 16.122, "c": 11.445, "beta": 90.79}, "sites": [["Ge", "4e", 0.1576, 0.1527, 0.279], ["Ge", "4e", 0.1734, 0.6925, 0.7761], ["Ge", "4e", 0.329, 0.1516, 0.7208], ["Ge", "4e", 0.3399, 0.5026, 0.7045], ["S", "4e", 0.0731, 0.1691, 0.5998], ["S", "4e", 0.1686, 0.6772, 0.2133], ["S", "4e", 0.1763, 0.6091, 0.622], ["S", "4e", 0.2213, 0.0364, 0.3779], ["S", "4e", 0.2727, 0.1129, 0.1053], ["S", "4e", 0.3293, 0.2442, 0.8633], ["S", "4e", 0.3332, 0.0257, 0.8006], ["S", "4e", 0.4202, 0.6677, 0.9019]], "relaxed_in": "r²SCAN+rVV10", "starting_structure": "a measured one from the Crystallography Open Database"}, "values": {"host_band_gap_eV": 3.47, "stable_charges": [3, 1, 0, -1], "transition_levels": [{"charges": "+3/+1", "above_valence_band_eV": 0.65, "below_conduction_band_eV": 2.82}, {"charges": "+1/0", "above_valence_band_eV": null, "below_conduction_band_eV": null}, {"charges": "0/-1", "above_valence_band_eV": 1.22, "below_conduction_band_eV": 2.25, "kind": "hole localised at the defect"}], "formation_energy_with_fermi_level_at_valence_band_top_eV": {"+3": 0.5, "+2": null, "+1": null, "0": 2.64, "-1": 3.86}, "formation_energy_with_fermi_level_in_mid_gap_eV": 2.13, "growth_for_these_energies": {"favours_the_defect": "most", "chemical_potentials_from_elements_at_0_K_eV": {"Sm": -6.04, "Ge": -1.0}, "in_equilibrium_with": ["solid SmS₂ from the Materials Project"]}, "unpaired_electrons_outside_4f_shells": {"+3": 0, "+1": null, "0": 1, "-1": 0}, "capture_of_a_carrier": {"charge_before": 0, "captures": "electron", "zero_phonon_line_eV": 2.25, "relaxation_energy_eV": 0.58, "mean_phonon_energy_meV": 36, "huang_rhys_factor": 16.4, "classical_barrier_to_nonradiative_capture_eV": 1.19, "emission_peak_if_radiative_eV": 1.67, "emission_width_at_300_K_eV": 0.44}}, "ground_state": {"method": "r²SCAN+rVV10", "program": "our DFT code", "energy_above_hull_meV_per_atom": 8, "magnetic_order": "none"}, "notes_on_the_results": {"notes": ["Aligned by the mean electrostatic potential, HSE06's valence-band top lies 0.42 eV below r²SCAN+rVV10's, and its conduction-band bottom 0.30 eV above r²SCAN+rVV10's, whose gap is 2.75 eV with the supercell's settings. Unless it is said below, a deep level stays put while those edges move, so its depth changes by that edge's shift.", "The level (+3/+1) takes more than one electron at once, but a charge between may be stable, so a negative U isn't shown. The level (+1/0) isn't settled, since if the localised hole comes out too deep, it comes out too near the valence band. At the level (0/−1) the hole is localised on a pair of S that were 3.35 Å apart. Its energy is taken from the orbital that it empties, in the distorted cell with that orbital filled, since r²SCAN would spread it out, and moves with the valence-band top from r²SCAN to HSE06.", "At a charge of −1, it has 6 S at 2.66 to 3.14 Å, where Ge had 4 S at 2.22 Å, and lies 0.6 Å off the site, and 3 S atoms have moved 0.7 to 0.8 Å off their sites. At a charge of +1, it has 7 S at 2.70 to 3.26 Å, where Ge had 4 S at 2.22 Å, and lies 3.7 Å off the site, and 2 S atoms have moved 0.9 to 1.1 Å off their sites. At a charge of +3, it has 6 S at 2.68 to 3.07 Å, where Ge had 4 S at 2.22 Å, and lies 4.4 Å off the site, and one S atom has moved 1.6 Å towards the defect's site. At a charge of 0 the defect has the localised hole. It is shared by two S, which close from 3.35 to 2.88 Å and hold 44% and 31% of its orbital.", "At a charge of 0 the defect can capture an electron from the conduction-band bottom, which frees 2.25 eV. The atoms then move, by 5.6 amu^½ Å in mass-weighted distance, and give 0.58 eV to phonons, so the emission peaks at 1.67 eV. Of that relaxation, 0.07 eV is the correction for the cell's size, mostly for the ions' polarisation beyond it. The motion and its forces are only those within the cell. By the forces that set off that motion, the phonons' mean energy is 36 meV, and so the Huang–Rhys factor is 16. That makes the band 0.34 eV wide at half its height in the cold, and 0.44 eV at 300 K. The two states' parabolas cross 1.2 eV up, which is the classical barrier to capture without light. Any error in HSE06's gap passes into these energies. Stiff modes rule the phonons' mean energy, so the Huang–Rhys factor is a lower bound. This isn't the light of a transition within Sm's own d or f shells, which wasn't calculated. The electron is taken from its band's edge, though by this method it first traps itself in this crystal, by perhaps 0.26 eV, which would lower the zero-phonon line by as much. In our tests in GaN, this method's emission peaks were 0.15 to 0.9 eV too low.", "At a charge of −1 at least one starting structure didn't settle, or rearranged the whole cell, and is left out. The 4f electrons of Sm are held in the core, so any band edge, level or trapping that they would bring is left out.", "Where this defect's charge is +3, +2 or +1, an atom has left its site, or a carrier lies some way off, so the defect has no clear centre. The size correction's point charge is then put at whichever of several places, among the defect's parts, makes the correction largest. One point charge describes so extended a defect only roughly, so those energies and their levels are less sure.", "The size correction reaches 1.9 eV, so the energy at a charge of +3 is less sure. The charge 0 came out stable by no more than this method's error, so it may not be stable at all. At a charge of +1 and +3 it has moved so far that it is really an interstitial beside a vacancy. This Sm has no valence electron left to give once the defect's charge is −1, so at +1 and +3 the further holes are on the host's atoms, some of which may have formed a new bond. Only the nearest neighbours are listed, so longer bonds may be left out. HSE06 often makes so wide a gap too narrow, by a few tenths of an eV or, in the widest, by over 2 eV, so levels may lie further from one edge or both than is given, and one just inside the true gap may be missed. The edges' error also passes into the formation energies of charged states, and of those with a shallow or localised carrier.", "At one or more charges, the potentials at the distant atoms, on which the correction for the supercell's size is aligned, disagree among themselves. So that correction is unusually uncertain there, and the values that it's likeliest to spoil aren't given.", "With two or more holes, this defect may have a lower structure than the search found, since the atoms around it can then bond or move in more ways than were tried. So the values that this is likeliest to change aren't given, and the others are for the structures that were found.", "The remaining notes are on the crystal's structure and ground state.", "The crystal lies 8 meV per atom above another structure of this formula, a measured one (COD 1528803) in space group I-42d, whose strongest bonds, judged by their lengths, form a three-dimensional network."]}, "run_times": {"this_property": ["Our DFT code, r²SCAN single point, 2 runs (48 atoms): 10 s (8 k-points) and 20 s (36 k-points) on 16 vCPUs (AMD EPYC).", "Our DFT code, r²SCAN single point with band energies, 3 runs (48 atoms): from 15 s (8 k-points, bands at 15 k-points) to 27 s (8 k-points, bands at 37 k-points) on 16 vCPUs (AMD EPYC), summing to 63 s.", "Our DFT code, HSE06 single point with band energies (48 atoms, 4 k-points, bands at 2 k-points): 3.3 min on 32 vCPUs (AMD EPYC).", "Our DFT code, r²SCAN DFPT Γ-point phonons, permittivity and Born charges with their ground state (48 atoms, 16 k-points, 16-point k-mesh for the density and further k-points of its own for the field's response): 8.4 min on 16 vCPUs (AMD EPYC).", "pydefect, finite-size charge corrections, 30 runs: 2 to 4 s each on 4 vCPUs (Intel Xeon), summing to 73 s.", "Its runs, timed or not, include those on the perfect crystal, and any on an element, but not those behind its hull of competing phases."]}}